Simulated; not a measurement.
{"formula": "TiAsO4", "space_group": "Cm", "property": "orbital make-up of the electronic states", "method": {"name": "r²SCAN+U (U = 1.4 eV on Ti), with Löwdin's projections of the states", "program": "our DFT code", "known_error": "In our tests on eleven compounds of Cr to Ni, VASP's U, which acts on other orbitals than our DFT code's, gave the d states 1 to 9 points more of the valence edge, in one made the lowest empty state another band's, and moved the d states' centre up by up to 0.4 eV and the anion's p down by up to 0.6 in the five where those were compared, while another choice of orbitals often changes a share by 10 to 60% of itself."}, "notes": ["Our DFT code projects the states on free atoms' orbitals, made orthogonal by Löwdin's method, and our own script averages over energy, so counts and shares are approximate.", "A shell's centre is the mean energy of the middle 80% of its filled states, over all its element's atoms, and its marks are the means around their 10% and 90% points. Its count includes its share of the bonds, so a formally empty shell has one too.", "What a shell has below the lowest energy that is counted, as in the 2s bands of N, O and F, is left out, so its count can be short.", "Energies are from the valence-band top, and states are counted down to −12 eV, or −17 for As 4s. A shell may have gaps between its marks, so its centre is a mean and needn't be a level. Weight in a distant band can pull a mark far out, and the centre too.", "The U lowers the filled states of the shell that it acts on and raises the empty ones, so these figures depend on its size.", "The shares of the highest filled and the lowest empty state are means over any states that are degenerate with them. Those within 0.3 eV can differ, since a flatter band nearby can outweigh that state.", "The rest of the states lies in shells that aren't named, such as most elements' outer s, or in no orbital, as between the atoms. Most metals' empty p shells aren't projected on, so their neighbours' counts and shares take in part of that weight.", "The remaining notes are on the crystal's structure and ground state.", "In our tests on oxides, the gap in r²SCAN with a U missed measured ones by 0.5 eV on average, and was about as often too wide as too narrow."], "structure": {"cell": {"a": 8.285, "b": 6.363, "c": 6.348, "beta": 110.56}, "sites": [["Ti", "2a", 0, 0, 0], ["Ti", "2a", 0.4617, 0, 0.175], ["As", "2a", 0.5403, 0, 0.7558], ["As", "2a", 0.9125, 0, 0.4255], ["O", "2a", 0.0339, 0, 0.699], ["O", "2a", 0.2392, 0, 0.1412], ["O", "2a", 0.7039, 0, 0.3878], ["O", "2a", 0.76, 0, 0.8801], ["O", "4b", 0.476, 0.3082, 0.2851], ["O", "4b", 0.4909, 0.1842, 0.9408]], "relaxed_in": "r²SCAN+U (U = 1.4 eV on Ti)", "starting_structure": "a calculated one from the Alexandria database"}, "values": {"filled_shells": {"Ti 3d": {"electrons_per_atom": 1.9, "centre_eV": -3.21, "lower_mark_eV": -5.7, "upper_mark_eV": -1.2}, "As 4s": {"electrons_per_atom": 0.9, "centre_eV": -7.16, "lower_mark_eV": -9.3, "upper_mark_eV": -0.4}, "As 4p": {"electrons_per_atom": 1.4, "centre_eV": -4.07, "lower_mark_eV": -5.7, "upper_mark_eV": -0.6}, "O 2p": {"electrons_per_atom": 4.9, "centre_eV": -2.61, "lower_mark_eV": -5.9, "upper_mark_eV": -0.6}}, "shares_within_0.3_eV_of_the_valence_band_top_percent": {"O 2p": 72, "As 4p": 12, "As 4s": 10, "Ti 3d": 3, "the rest": 3}, "shares_within_0.3_eV_of_the_conduction_band_bottom_percent": {"Ti 3d": 83, "O 2p": 8, "As 4p": 3, "As 4s": 2, "the rest": 4}, "shares_of_the_highest_filled_state_percent": {"O 2p": 98, "Ti 3d": 1, "the rest": 1}, "shares_of_the_lowest_empty_state_percent": {"Ti 3d": 86, "As 4p": 6, "O 2p": 5, "As 4s": 1, "the rest": 3}}, "ground_state": {"method": "r²SCAN+U", "program": "our DFT code", "energy_above_hull_meV_per_atom": 64, "magnetic_order": "none"}, "run_times": {"this_property": ["Our DFT code, r²SCAN+U single point with density of states (12 atoms, 5×5×5 k-mesh, 1,210-point k-mesh for the density of states): 24 s on 16 vCPUs (AMD EPYC)."]}}